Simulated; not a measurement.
{"formula": "Sr2Au", "space_group": "C2/m", "property": "relaxed structure and formation energy", "method": {"name": "r²SCAN+rVV10", "program": "dft", "known_error": "On layered crystals in our tests, it missed measured formation enthalpies by 0.08 eV per atom and volumes by 1.9% on average. Its competing phases and elements may have used any of our builds. Put on one zero, their energies agreed within 0.13 meV per atom in nine of ten, but about one magnetic run in fifty ended in another state."}, "notes": ["A learned potential took the relaxation's first steps, and DFT finished it. No distortion of lower symmetry was looked for, except any that an order of spins or orbitals brings, so the crystal may be unstable against one.", "The values with spin–orbit coupling rest on a further run, with no atom moved. All the others leave it out.", "The hull is built from a list of measured and predicted phases of these elements, in the same method. Most of those were relaxed by a learned potential and then loosely by DFT, which in a few left the potential's cell as it was.", "In our tests the cohesive energies of 22 transition metals missed by 0.4 eV per atom on average, and a compound carries its elements' errors in proportion.", "The states at the Fermi level are averaged over about 0.1 eV.", "A label such as Sr1 counts that element's sites, in the structure's order."], "caution": "Some of these results are doubtful; see the notes after them.", "values": {"formation_energy_eV_per_atom": -0.538, "energy_above_hull_meV_per_atom": 19, "cohesive_energy_eV_per_atom": 3.11, "band_gap_eV": 0.0, "states_at_fermi_level_per_eV_per_atom": 0.77, "unenhanced_sommerfeld_coefficient_mJ_per_K2_per_mol_of_atoms": 1.82, "density_g_per_cm3": 5.5, "volume_Å3_per_atom": 37.46, "magnetic_order": "none", "formation_energy_with_spin_orbit_eV_per_atom": -0.542, "band_gap_with_spin_orbit_eV": 0.0, "states_at_fermi_level_with_spin_orbit_per_eV_per_atom": 0.76, "dimensions_of_bonding": 2, "is_polar": false, "nearest_neighbours_Å": {"Au–Au": 3.05, "Sr–Au": 3.18}, "neighbours": {"Sr1": "4 Au (2 at 3.21 and 2 at 3.28 Å) and 2 Sr at 3.90 and 3.95 Å", "Sr2": "3 Au (2 at 3.18 and 1 at 3.26 Å) and 3 Sr (2 at 3.94 and 1 at 3.95 Å)", "Au": "1 Au at 3.05 Å and 7 Sr at 3.18 to 3.28 Å"}, "lowest_mixture_of_other_formulas": [{"formula": "Sr5Au2", "space_group": "C2/c", "share_of_atoms": 0.583, "formation_energy_eV_per_atom": -0.485, "structure_is_by_analogy": true}, {"formula": "Sr3Au2", "space_group": "R-3", "share_of_atoms": 0.417, "formation_energy_eV_per_atom": -0.659, "structure_is_from": "the Materials Project"}], "energy_above_that_mixture_meV_per_atom": 19}, "structure": {"cell": {"a": 14.365, "b": 4.208, "c": 9.395, "beta": 127.68}, "sites": [["Sr", "4i", 0.0787, 0, 0.3893], ["Sr", "4i", 0.3239, 0, 0.9157], ["Au", "4i", 0.3834, 0, 0.3112]], "relaxed_in": "r²SCAN+rVV10", "before_relaxation": {"source": "a calculated one from the Alexandria database", "space_group": "C2/m", "cell": {"a": 14.127, "b": 4.321, "c": 9.356, "beta": 126.58}, "sites": [["Sr", "4i", 0.0773, 0, 0.3829], ["Sr", "4i", 0.3247, 0, 0.9163], ["Au", "4i", 0.3797, 0, 0.3123]]}}, "notes_on_the_results": {"notes": ["The strongest bonds, judged by their lengths, form layers, and the shortest contact between those is Sr–Sr at 4.28 Å.", "The formation energy is relative to fcc Sr (ferromagnetic in r²SCAN+rVV10, unlike the real metal; the moments lower that metal by about 8 meV per Sr atom) and fcc Au.", "Another structure of this formula, one built by analogy with a form of SrCaAu, in space group Pbca, lies 15 meV per atom below the crystal. That structure has a formation energy of −0.553 eV per atom and 37.0 Å³ per atom, and is listed with 24 atoms in its primitive cell. On its own mesh of k-points, that structure's gap is zero in r²SCAN+rVV10.", "No lower state came from starting with parallel or opposed spins.", "The Sr–Sr contact of 4.28 Å isn't counted as a bond, but is at most 5% longer than the bonds in Sr metal, so the crystal's bonding may well be three-dimensional after all."]}, "run_times": {"relaxation_and_ground_state": ["The learned potential PET-MAD, first guess at the structure, which DFT may not use (6 atoms): 11 s on 4 vCPUs (AMD EPYC).", "r²SCAN+rVV10 single point, 2 runs (6 atoms): 9 s (144 k-points, light settings) and 22 s (48 k-points, spin-polarised) on 4 vCPUs (AMD EPYC).", "r²SCAN+rVV10 single point, 8 runs (spin-polarised, light settings): from 7 s (6 atoms, 144 k-points) to 26 s (12 atoms, 72 k-points) on 16 vCPUs (AMD EPYC), summing to 1.9 min.", "r²SCAN+rVV10 relaxation, 2 runs (6 atoms, 6 steps): 12 s (200 k-points) and 12 s (432 k-points) on 16 vCPUs (AMD EPYC).", "r²SCAN+rVV10 single point with band energies (6 atoms, 225 k-points, bands at 309 k-points): 11 s on 16 vCPUs (AMD EPYC).", "r²SCAN+rVV10 single point with density of states (6 atoms, 81 k-points, 648-point k-mesh for the density of states): 10 s on 16 vCPUs (AMD EPYC).", "r²SCAN+rVV10+SOC single point with density of states (6 atoms, 81 k-points, 648-point k-mesh for the density of states): 19 s on 16 vCPUs (AMD EPYC).", "Together these used 50 vCPU-minutes."]}}